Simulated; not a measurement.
{"what": "Modifying a surface, as before an etch: added F, on bare β-Mo₂N(001)", "coverage": "24 F atoms in the cell, which is 16.6 per nm², or 3 for each (1×1) cell of the unreconstructed face", "series": "The coverage changes, through 1, 4, 8, 12, 16, 24 and 32 in the cell.", "method": "Plane-wave PAW DFT in our DFT code, with a smooth cutoff centred on 570 eV, a Γ-centred 3×3 mesh, a dipole correction, and Gaussian smearing of 0.2 eV, extrapolated to zero. Slabs and gases were relaxed in r²SCAN+rVV10. RPBE and rev-vdW-DF2 are single points on the r²SCAN+rVV10 structures and lattice, and of those only rev-vdW-DF2 has dispersion. The cell keeps the untreated lattice, so a modified layer can be strained. Energies have no zero-point, thermal or spin–orbit terms, and none is a barrier. Each slab's energy had a search for lower electronic states, spin-polarised ones included. Each gas is the lowest of a few shapes, in each functional's own lowest spin, which needn't be the measured ground state.", "starting_surface": "Mo₆₄N₃₂, over 144.3 Å². The slab was cut from the bulk crystal, with 4 atomic layers. The lowest 2 are held at the bulk's places. The best arrangements from annealing with the learned potential PET-MAD-S were at most 0.01 eV lower in DFT. In r²SCAN+rVV10 this slab is slightly lower with weak magnetic moments, which may be an artefact of the functional.", "search": "Basin hopping with short anneals, on the learned potentials PET-MAD-XS and PET-MAD-S (1.6), which have no spin, tried 21,254 structures, with the added atoms on the surface, in its bonds and beneath it. From the lowest, 200 more were tried on another learned potential. The surface's own atoms could move, but none was added or lost. A structure didn't count if a molecule had come off, if two like added atoms had bonded, if one lay among the held atoms, or if it stood over 6 Å above the starting top. DFT calculated 19 of them and relaxed 4, with PET-MAD-S choosing the optimiser's steps. The lowest in this cell needn't be the real surface's form, nor one that it can reach.", "known_errors": "This surface's values haven't been checked against measurements. On elemental metals, r²SCAN+rVV10 overbound 14 measured adatoms by a mean 12% of their bonds (0.41 eV), and RPBE erred by 5%. Against nine measured enthalpies of reactions among main-group gases, the bare electronic energies were off by a mean 2% (0.16 eV) in r²SCAN+rVV10, 8% in RPBE, 5% in rev-vdW-DF2 and 2% in HSE06. Against four of tungsten's fluorides, which also lack spin–orbit coupling, r²SCAN+rVV10 overbound by a mean 7% (0.9 eV). Removal energies haven't been checked against measurements, and aren't etch rates. They can jump by several eV between coverages, with how well the hole heals. Of about 1,600 whose remaining atoms another calculation also reached, a fifth were over 10% lower with the rest in its lowest known form. RPBE's removal energies can be far below the others'. In one test each on Si, TiN and HfO₂, relaxing the slabs in RPBE at its own volume raised them by 1, 5 and 19% (up to 0.65 eV), which closed under a fifth of that difference. A second search, twice as hard and from another seed, ended over 0.05 eV a cell above or below the first in 3 of 78 plain overlayers, and in 33 of 76 rebuilt layers. Those 33 differed by a median 3% of the mean reaction energy (0.04 eV), and four by over 10%. On the same structures and one k-point, VASP differed from our DFT code by a mean 0.7% in both 173 reaction energies (0.01 eV) and 100 removal energies (0.03 eV). Lower structures can still have been missed. A rebuilt layer's shift of levels depends on the structure that its search ended in, which all the methods share. In 76 such layers a second search moved it by a mean 22% (0.24 eV) in r²SCAN+rVV10, and by up to 2 eV, with a change of sign. It moved 78 plain overlayers' shifts by a mean 4%, and seven of those by 0.05 to 0.5 eV.", "doubts": ["Some of these results are doubtful; see the notes after them."], "lowest_structure_in_r²SCAN+rVV10": "Back bonds broken in the cell: 16. Added atoms that lie beneath a neighbour: 0. Atoms other than H, N, O, S and halogens that lie over 1.2 Å from the starting places that they best match: 4 Mo (up to 3.1 Å; 4 lifted by over 1.5 Å, and at most 2.3). New bonds among the surface's own atoms: 6 Mo–N.", "reaction_energies_eV (negative is downhill)": [{"reaction": "1/2 F₂(g) → F(surface)", "mean_from_the_starting_surface": {"r²SCAN+rVV10": -3.83, "RPBE": -3.2, "rev-vdW-DF2": -3.53}, "methods_on_its_sign": "they agree", "mean_from_16_to_24_in_the_cell": {"r²SCAN+rVV10": -3.33, "RPBE": -2.61, "rev-vdW-DF2": -2.91}}, {"reaction": "F(g) → F(surface)", "mean_from_the_starting_surface": {"r²SCAN+rVV10": -4.69, "RPBE": -4.18, "rev-vdW-DF2": -4.71}, "methods_on_its_sign": "they agree"}, {"reaction": "HF(g) → F(surface) + 1/2 H₂(g)", "mean_from_the_starting_surface": {"r²SCAN+rVV10": -1.01, "RPBE": -0.5, "rev-vdW-DF2": -0.82}, "methods_on_its_sign": "they agree"}], "taking_off_an_atom": {"about": "The energy to take one atom of the surface into the gas, alone or with ligands from within 5 Å. PET-MAD-S ranked up to 12 unlike atoms that have enough within that reach, mostly with only their own and the nearest others, and DFT relaxed what the easiest of those left behind. That had no further search, so each value is an upper bound on its reaction's energy in this cell. A lone atom was taken from a modified site. Bonds and moves are net changes, since a like atom can drop into the hole. Only these products were tried.", "from_this_surface": [{"leaves_as": "MoF₂(g)", "its_unpaired_electrons_in_r²SCAN+rVV10": 4, "energy_eV": {"r²SCAN+rVV10": 4.3, "RPBE": 2.92, "rev-vdW-DF2": 4.3}, "methods_on_the_sign": "they agree", "bonds_cut": {"Mo–N": 1, "Mo–F": 3}, "its_ligands": "It had 2 of its 2 ligands already.", "atoms_tried": 10, "largest_move_of_the_rest_Å": 0.67, "doubts": ["Some of these results are doubtful; see the notes after them."], "notes_on_the_results": {"doubts": ["It's magnetic in r²SCAN+rVV10 (12.5 μB over all atoms) but hardly or not at all in RPBE, so that may be r²SCAN's known excess of magnetism.", "In rev-vdW-DF2 the program warned of: unconfirmed state."]}}, {"leaves_as": "MoF₆(g)", "its_unpaired_electrons_in_r²SCAN+rVV10": 0, "energy_eV": {"r²SCAN+rVV10": 4.65, "RPBE": 2.24, "rev-vdW-DF2": 3.94}, "methods_on_the_sign": "they agree", "bonds_cut": {"Mo–F": 4}, "its_ligands": "It had 5 of its 6 ligands, and took 1 from other atoms.", "atoms_tried": 8, "largest_move_of_the_rest_Å": 0.24, "doubts": ["Some of these results are doubtful; see the notes after them."], "notes_on_the_results": {"doubts": ["It's magnetic in r²SCAN+rVV10 (13.7 μB over all atoms) but hardly or not at all in RPBE, so that may be r²SCAN's known excess of magnetism."]}}, {"leaves_as": "NF₃(g)", "its_unpaired_electrons_in_r²SCAN+rVV10": 0, "energy_eV": {"r²SCAN+rVV10": 11.96, "RPBE": 9.63, "rev-vdW-DF2": 10.98}, "methods_on_the_sign": "they agree", "bonds_cut": {"Mo–N": 5, "Mo–F": 5}, "net_bonds_gained_by_the_rest": {"Mo–Mo": 2}, "its_ligands": "It had none of its 3 ligands, and took 3 from other atoms.", "atoms_tried": 4, "largest_move_of_the_rest_Å": 1.43, "doubts": ["Some of these results are doubtful; see the notes after them."], "notes_on_the_results": {"doubts": ["It's magnetic in r²SCAN+rVV10 (13.0 μB over all atoms) but hardly or not at all in RPBE, so that may be r²SCAN's known excess of magnetism.", "In rev-vdW-DF2 the program warned of: unconfirmed state."]}}], "from_the_starting_surface": [{"leaves_as": "Mo(g)", "its_unpaired_electrons_in_r²SCAN+rVV10": 6, "energy_eV": {"r²SCAN+rVV10": 6.78, "RPBE": 6.46, "rev-vdW-DF2": 7.76}, "methods_on_the_sign": "they agree", "bonds_cut": {"Mo–N": 3}, "atoms_tried": 3, "largest_move_of_the_rest_Å": 0.22, "doubts": ["Some of these results are doubtful; see the notes after them."], "notes_on_the_results": {"doubts": ["It's magnetic in r²SCAN+rVV10 (8.7 μB over all atoms) but hardly or not at all in RPBE, so that may be r²SCAN's known excess of magnetism.", "In r²SCAN+rVV10 the program warned of: unconfirmed state.", "In RPBE the program warned of: unconfirmed state.", "In rev-vdW-DF2 the program warned of: unconfirmed state."]}}]}, "the_modified_layer": {"about": "All in r²SCAN+rVV10, as means over each group. For the surface's own atoms, two numbers are the values before and after the modification. Bonds are judged by distance. A back bond joins two of the starting surface's atoms, other than H and terminal groups, and counts as broken once it's 25% longer or another atom has gone into it. ICOHP (more negative for a stronger covalent bond, and not a bond energy) and the bond order ICOBI come from our DFT code's own, still provisional projection, and compare only between bonds of the same elements. Bader's charges are left out where their basins are in doubt. Löwdin's depend on the projection, and show only trends.", "added_atoms": [{"atoms": "12 F, bonded to 2 Mo", "height_over_those_Å": 1.06, "Bader_charge_e": -0.66, "Löwdin_charge_e": -0.43, "F–Mo": {"length_Å": 2.051, "range_Å": [2.01, 2.09], "ICOHP_eV": -3.24, "ICOBI": 0.37}}, {"atoms": "8 F, bonded to 1 Mo", "height_over_those_Å": 0.88, "Bader_charge_e": -0.58, "Löwdin_charge_e": -0.39, "F–Mo": {"length_Å": 1.852, "ICOHP_eV": -5.94, "ICOBI": 0.77}}, {"atoms": "4 F, bonded to 3 Mo", "height_over_those_Å": 0.73, "Bader_charge_e": -0.72, "Löwdin_charge_e": -0.48, "F–Mo": {"length_Å": 2.196, "range_Å": [2.15, 2.26], "ICOHP_eV": -2.15, "ICOBI": 0.22}}], "lowest_and_highest_added_atom_over_the_starting_top_Å": [-0.27, 3.68], "mean_distance_to_the_nearest_like_added_atom_Å": {"F": 2.65}, "the_surface's_atoms": [{"atoms": "12 Mo, bonded to 1 F of the added atoms", "rise_Å": -0.07, "Bader_charge_e": [0.76, 1.15], "change_of_Löwdin_charge_e": 0.24, "size_of_the_Hirshfeld_moment_μB": [0.01, 0.08], "back_bonds_an_atom": {"before": 4.0, "kept": 3.7, "broken": 0.3, "new": {"N": 0.3}}, "kept_back_bonds": {"to": "Mo, N", "length_Å": [2.329, 2.289], "ICOHP_eV": [-3.12, -3.47], "ICOBI": [0.533, 0.557]}}, {"atoms": "4 Mo, bonded to 3 F of the added atoms", "rise_Å": 0.1, "Bader_charge_e": [0.78, 1.48], "change_of_Löwdin_charge_e": 0.47, "size_of_the_Hirshfeld_moment_μB": [0.01, 0.16], "back_bonds_an_atom": {"before": 3.5, "kept": 3.0, "broken": 0.5}, "kept_back_bonds": {"to": "Mo, N", "length_Å": [2.304, 2.262], "ICOHP_eV": [-3.35, -4.02], "ICOBI": [0.609, 0.696]}}, {"atoms": "4 lifted Mo, bonded to 5 F of the added atoms", "rise_Å": 1.98, "Bader_charge_e": [0.78, 2.28], "change_of_Löwdin_charge_e": 1.14, "size_of_the_Hirshfeld_moment_μB": [0.01, 0.89], "back_bonds_an_atom": {"before": 3.5, "kept": 0.5, "broken": 3.0}, "kept_back_bonds": {"to": "N", "length_Å": [2.161, 2.017], "ICOHP_eV": [-3.51, -4.77], "ICOBI": [0.511, 0.706]}}], "broken_back_bonds_in_the_cell": 16, "the_cell's_net_and_summed_absolute_moments_μB": {"before": [2.09, 7.2], "after": [8.83, 14.6], "note": "8.2 of that last sum lies on the held atoms at the slab's back, and not in the modified layer."}}, "levels_eV": {"work_function_before_and_after": {"r²SCAN+rVV10": [3.79, 6.92], "RPBE": [3.61, 6.48], "rev-vdW-DF2": [4.12, 6.79]}, "its_change": {"r²SCAN+rVV10": 3.13, "RPBE": 2.87, "rev-vdW-DF2": 2.67}}, "other_structures": {"others_that_r²SCAN+rVV10_relaxed_to_within_0.01_to_0.2_eV_a_cell": 0}, "structure": {"about": "Relaxed in r²SCAN+rVV10, in Cartesian Å, and without its 48 deepest atoms.", "cell": [[12.014, 0.0, 0.0], [0.0, 12.014, 0.0], [0.0, 0.0, 26.0]], "added": ["F 2.81 5.93 12.04", "F 2.82 11.93 12.04", "F 8.78 0.13 11.61", "F 8.79 6.15 11.61", "F 4.46 10.47 10.26", "F 4.46 4.46 10.26", "F 4.46 7.20 10.24", "F 4.46 1.19 10.23", "F 1.60 1.40 10.15", "F 1.60 7.40 10.14", "F 1.50 4.62 10.10", "F 1.51 10.62 10.10", "F 10.32 4.74 10.09", "F 10.32 10.74 10.08", "F 7.47 10.63 9.99", "F 7.48 4.63 9.99", "F 10.26 1.53 9.97", "F 10.27 7.54 9.97", "F 7.49 7.44 9.60", "F 7.49 1.43 9.59", "F 5.85 3.14 8.18", "F 5.85 9.14 8.18", "F 5.90 11.72 8.09", "F 5.90 5.72 8.09"], "others": ["Mo 3.07 5.97 10.22", "Mo 3.08 11.97 10.22", "Mo 8.81 0.13 9.76", "Mo 8.81 6.14 9.76", "N 2.83 8.99 8.26", "N 2.83 2.98 8.26", "Mo 4.12 10.41 8.24", "Mo 4.12 4.41 8.23", "N 2.87 6.07 8.22", "N 2.87 0.06 8.22", "N 12.00 0.10 8.21", "N 12.00 6.11 8.20", "Mo 1.36 1.69 8.10", "Mo 1.36 7.70 8.10", "Mo 10.47 4.75 8.07", "Mo 10.47 10.76 8.07", "N 9.15 3.10 8.04", "N 9.14 9.11 8.03", "Mo 1.39 10.53 8.02", "Mo 1.39 4.53 8.02", "Mo 7.70 10.43 8.00", "Mo 7.70 4.42 8.00", "Mo 10.51 1.62 7.96", "Mo 10.51 7.62 7.95", "Mo 8.99 6.05 6.33", "Mo 8.99 0.04 6.32", "Mo 0.04 3.04 6.22", "Mo 0.04 9.05 6.22", "N 4.61 10.49 6.18", "N 4.61 4.48 6.18", "Mo 2.95 5.84 6.17", "N 7.49 1.48 6.17", "Mo 2.95 11.84 6.17", "N 7.49 7.49 6.17", "Mo 2.97 3.03 6.14", "Mo 2.97 9.04 6.14", "Mo 12.01 12.00 6.11", "Mo 12.01 5.99 6.10", "Mo 6.19 3.02 6.06", "Mo 6.19 9.03 6.05", "N 1.57 7.47 6.05", "N 1.57 1.46 6.05", "N 10.52 4.49 6.02", "N 10.52 10.49 6.02", "Mo 9.01 2.99 5.98", "Mo 9.01 8.99 5.98", "Mo 6.08 11.98 5.93", "Mo 6.08 5.97 5.93"]}, "notes_on_the_results": {"doubts": ["It's magnetic in r²SCAN+rVV10 (14.6 μB over all atoms) but hardly or not at all in rev-vdW-DF2, so that may be r²SCAN's known excess of magnetism.", "Of the starting surface: It's magnetic in r²SCAN+rVV10 (7.2 μB over all atoms) but hardly or not at all in RPBE, so that may be r²SCAN's known excess of magnetism."]}, "run_times": ["r²SCAN+rVV10 relaxation of the starting surface in our DFT code, with other functionals' single points (96 atoms): 3,302 s on 32 vCPUs (AMD EPYC).", "r²SCAN+rVV10 relaxations of a gas in our DFT code, with other functionals' single points, 8 runs (1 to 7 atoms): 29 to 6,046 s each on 8 vCPUs (AMD EPYC, Intel Xeon).", "relaxations with the treatment undone, on the learned potential PET-MAD-S (1.6): 33 s on 32 vCPUs (Intel Xeon 6975P-C).", "r²SCAN+rVV10 relaxations of the surfaces that products leave behind, in our DFT code, with other functionals' single points (95 atoms): 12,346 s on 32 vCPUs (AMD EPYC).", "basin hopping on the learned potentials PET-MAD-XS and PET-MAD-S (1.6), 2 runs (120 atoms): 2,445 to 3,913 s each on 16 vCPUs (AMD EPYC, Intel Xeon).", "random changes to structures, with no calculation: 11 s on 4 vCPUs (Intel Xeon).", "relaxations with a learned potential, and not DFT (120 atoms): 38 s on one shared H100.", "r²SCAN+rVV10 relaxations of a coverage's candidates in our DFT code, with other functionals' single points (120 atoms): 18,172 s on 60 vCPUs (AMD EPYC).", "r²SCAN+rVV10 relaxations of the surfaces that products leave behind, in our DFT code, with other functionals' single points (113 atoms): 17,379 s on 60 vCPUs (AMD EPYC).", "a look for atoms to remove, on the learned potential PET-MAD-S (1.6): 74 s on 32 vCPUs (AMD EPYC 9755)."]}